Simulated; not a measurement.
{"film": "amorphous SiOCN with 11% H", "guest": "Rb", "method": "Plane-wave PAW DFT in our DFT code, at Γ, in fixed periodic cells with one added atom of the guest. Many starts were proposed by a learned potential, and r²SCAN found every structure here, with a cutoff of 330 eV, coarse grids and a held total spin. Energies are single points at those structures, with a free spin and the program's search for lower electronic states, in r²SCAN, r²SCAN+rVV10 and PBEsol at 570 eV, and in HSE06 and DD-PBE0 at 510 eV. (The cutoffs are smooth, and the program's warnings quote their upper ends, 10% higher.) Another method may prefer another site, spin or path than r²SCAN's. DD-PBE0 is PBE0 with 1/ε∞ of exact exchange, here 0.36. A full shell with a wide gap was tested for a magnetic state only in r²SCAN. There is no spin–orbit coupling, and no thermal or zero-point term. A cell's highest filled and lowest empty Kohn–Sham levels are given where they lie at the guest, shifted for its images, which can put them outside the gap.", "cells": "The film is modelled by 5 periodic cells, with no surface, which were chosen from 12 for a low energy and a wide gap. Each was built from chosen groups, with no dangling bond, by Wooten, Winer and Weaire's bond switching on our own rough springs, at a chosen 2.25 g/cm³, so its chemistry is assumed, and a deposited film has more defects. The learned potential PET-MAD-S 1.6 then relaxed each, with or without a brief anneal, and kept whichever of 40 or more local disturbances lowered it, and r²SCAN+rVV10 relaxed it to zero stress. This record uses 3 of them.", "check_against_measurements": "We found no measured energy of solution or charge level to check these against. Ten ions' bonds in silica, two silicate glasses and As₂Se₃ were a mean of 3.7% from those in X-ray absorption, and mostly too long, which missed our mark of 3%. The measured ions have compensating charges nearby, which these lack, and six are in a glass of another composition.", "known_errors": "Cells scatter by a median 0.14 eV, and in 10 trials another seed's first search moved the stablest energy by a mean of 0.15 eV (each about 6% of a typical one), and at worst by 0.65 eV. In cells four times as large, 9 energies at charge +1 moved by a mean of 0.02 eV (about 1%), 16 at +2 by 0.10 eV (2%), and 10 at higher charges by 0.25 eV (5%), and at worst by 0.53 eV. About a tenth of charged sites have a potential that is centred away from the guest, and can be further off. VASP's r²SCAN, at the same structures, differed from 21 energies of solution by a mean of 0.04 eV (1.5%). A search twice as hard found a site over 0.1 eV lower for 16 of 81 charges, and ended that much higher for 3. Real films have rarer and deeper sites, and other defects, than a few small cells do, and their density may differ.", "film_alone": {"atoms_in_a_cell": {"Si": 40, "O": 40, "N": 18, "C": 10, "H": 14}, "density_g_per_cm3": 2.35, "r²SCAN_permittivity_at_Γ_as_a_median_of_three_cells": {"static": 4.79, "optical": 2.75}, "gap_at_Γ_eV": {"r²SCAN": 4.75, "r²SCAN+rVV10": 4.66, "PBEsol": 4.15, "HSE06": 5.63, "DD-PBE0": 7.36}}, "definitions": "An energy of solution is that of moving one atom from its own crystal (bcc Rb, relaxed in each semilocal method on a dense mesh), or from the vacuum, to the lowest site found in a cell. Any electrons go to or from the middle of that method's gap. A real contact sets another Fermi level, and each eV higher adds the charge × 1 eV, so a negative energy needn't mean that the metal dissolves. A charge is the whole cell's, and needn't be the guest's oxidation state. Its images are corrected by Kumagai and Oba's scheme. Charges from 0 to +1 were tried. A learned potential relaxed over 100 starts in a cell, in its voids and its bonds, and at each charge r²SCAN relaxed the lowest few and some others. The guest replaces no atom, so a slow reaction with the film could end lower. A charge has values only if r²SCAN leaves no loose electron, hole or spin in the film in at least half of the cells, though the film's own bonds may take up or give a pair of electrons. A level under 0 or over the gap lies in a band. Two of the film's atoms count as bonded up to 0.33 Å over their covalent radii's sum, unless both are Si, Ge, B or P and they share two or more N, O or C neighbours. A bond is listed as broken or made only if their distance also changes by over 0.5 Å, and a metal's contacts with metals, Si or Ge aren't listed.", "stablest_charge_at_mid-gap": {"r²SCAN": "+1", "r²SCAN+rVV10": "+1", "PBEsol": "+1", "HSE06": "+1", "DD-PBE0": "+1"}, "its_mean_energy_of_solution_eV": {"from_its_crystal": {"r²SCAN": -1.79, "r²SCAN+rVV10": -2.04, "PBEsol": -1.62}, "from_the_free_atom": {"r²SCAN": -2.53, "r²SCAN+rVV10": -2.86, "PBEsol": -2.45, "HSE06": -2.48, "DD-PBE0": -2.62}}, "references'_moments_μB": {"the_free_atom": 1.0}, "methods_agree_on": {"the_sign_from_its_crystal": true, "the_sign_from_the_free_atom": true}, "by_charge": {"+1": {"mean_from_its_crystal_eV": {"r²SCAN": -1.79, "r²SCAN+rVV10": -2.04, "PBEsol": -1.62}, "mean_from_the_free_atom_eV": {"r²SCAN": -2.53, "r²SCAN+rVV10": -2.86, "PBEsol": -2.45, "HSE06": -2.48, "DD-PBE0": -2.62}, "r²SCAN_lowest_sites": {"cell 1": {"from_its_crystal_eV": -1.72, "charge_correction_in_that_eV": 0.41, "film's_bonds_changed": "none", "neighbours_Å": "O 3.03, O 3.07, O 3.09, O 3.13, O 3.14, O 3.22, O 3.31", "guest's_Bader_charge_e": 0.92, "cell's_moment_μB": 0, "atoms_within_3.6_Å_of_the_guest_xyz": "O 2.90 0.86 0.10; O -2.02 -2.19 -0.74; O 1.30 2.69 -0.79; O -0.33 -1.07 -2.92; O -1.12 -2.47 1.59; O 2.59 -1.76 0.73; O -2.58 -0.16 -2.07; H -3.11 1.22 -0.30"}, "cell 2": {"from_its_crystal_eV": -1.88, "charge_correction_in_that_eV": 0.42, "film's_bonds_changed": "none", "neighbours_Å": "O 2.83, O 2.95, O 3.02, O 3.06, N 3.08", "guest's_Bader_charge_e": 0.91, "cell's_moment_μB": 0, "atoms_within_3.6_Å_of_the_guest_xyz": "O 2.74 -0.68 -0.27; O 0.45 2.79 -0.85; O -2.90 0.36 0.79; O -1.98 2.15 -0.87; N -0.75 -2.44 -1.72; O -1.74 1.67 2.54; O -0.68 -0.29 -3.44; H -1.77 -2.74 1.38; H -3.05 -1.77 0.60; Si 0.91 -3.00 -1.74; Si -0.92 2.97 -1.79"}, "cell 3": {"from_its_crystal_eV": -1.76, "charge_correction_in_that_eV": 0.46, "film's_bonds_changed": "none", "neighbours_Å": "O 2.95, O 2.99, O 3.17, O 3.30", "guest's_Bader_charge_e": 0.94, "cell's_moment_μB": 0, "atoms_within_3.6_Å_of_the_guest_xyz": "O -0.52 0.20 -2.89; O 2.50 -1.50 -0.65; O 3.03 0.60 0.70; O 1.46 -2.57 1.46; O -0.38 2.78 -2.10"}}}}, "charges_with_no_value": {"0": "In r²SCAN an electron lies in the film, away from the guest, in most or all of the cells."}, "run_times": ["the guest's starting places, by geometry alone, 3 runs: 11 to 15 s each on 4 vCPUs (AMD EPYC 9755).", "relaxations with a learned potential, and not DFT, 12 runs (123 atoms): 3 to 30 s each on one shared H100.", "relaxations at each charge, in r²SCAN at the searches' cutoff, in our DFT code, 3 runs (123 atoms): 34 to 37 s each on one H100.", "single points in r²SCAN, then r²SCAN+rVV10, then PBEsol, with the search for lower states, in our DFT code, 6 runs (122 to 123 atoms): 45 to 124 s each on 8 vCPUs (AMD EPYC, AMD EPYC 9755).", "single points in HSE06, then DD-PBE0, with the search for lower states, in our DFT code, 3 runs (122 atoms): 16 to 19 s each on one H200.", "single points in HSE06, then DD-PBE0, with the search for lower states, in our DFT code, 3 runs (123 atoms): 16 to 17 s each on one H100.", "relaxations of the film with the guest taken out, in r²SCAN at the searches' cutoff, in our DFT code, 3 runs (122 atoms): 45 to 54 s each on 4 vCPUs (AMD EPYC 9755).", "the free atom in r²SCAN, in our DFT code (1 atoms): 24 s on 8 vCPUs (AMD EPYC).", "the free atom in r²SCAN+rVV10, in our DFT code (1 atoms): 31 s on 8 vCPUs (AMD EPYC).", "the free atom in PBEsol, in our DFT code (1 atoms): 10 s on 8 vCPUs (AMD EPYC).", "the free atom in HSE06, in our DFT code (1 atoms): 27 s on 8 vCPUs (AMD EPYC).", "the free atom in DD-PBE0, in our DFT code (1 atoms): 80 s on 8 vCPUs (Intel Xeon).", "the guest's own crystal, relaxed in r²SCAN, in our DFT code (1 atoms): 12 s on 8 vCPUs (AMD EPYC).", "the guest's own crystal, relaxed in r²SCAN+rVV10, in our DFT code (1 atoms): 15 s on 8 vCPUs (AMD EPYC).", "the guest's own crystal, relaxed in PBEsol, in our DFT code (1 atoms): 9 s on 8 vCPUs (AMD EPYC)."]}